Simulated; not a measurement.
{"formula": "Ta6V3Ni3C2", "space_group": "Imm2", "property": "Bader charges", "method": {"name": "r²SCAN, with Bader's analysis of the density", "program": "our DFT code", "known_error": "In our tests on over 100 crystals, our DFT code's and VASP's mean charges of an element differed by 0.01 e in the median, and by about 0.3 e at most, in perchlorates, where our DFT code's match a calculation with all the electrons."}, "notes": ["Sites are numbered by element in the order of the structure's list, and are given only where an element's atoms differ by 0.05 e or more.", "A Bader charge is not an oxidation state: in a salt it's usually smaller, and in an alloy it also counts how the atoms share the space.", "Our own script averages the atoms' charges, and gives any maximum of the density on a bond between two like atoms of a non-metal or metalloid to those atoms.", "Electrons between the atoms, as in an electride, count as an atom's unless the density has a maximum there.", "The values leave out spin–orbit coupling."], "values": {"mean_charges_e": {"Ta": 0.99, "V": 0.45, "Ni": -1.03, "C": -2.1}, "charges_of_unlike_sites_e": {"Ta1": 1.0, "Ta2": 0.9, "Ta3": 1.05, "Ta4": 0.99, "Ta5": 0.97, "Ta6": 1.02, "V1": 0.53, "V2": 0.64, "V3": 0.18, "Ni1": -1.01, "Ni2": -1.14, "Ni3": -0.95}, "mean_basin_volumes_Å3": {"Ta": 14.8, "V": 11.6, "Ni": 14.4, "C": 10.9}}, "structure": {"cell": {"a": 8.099, "b": 8.121, "c": 11.488}, "sites": [["Ta", "2a", 0, 0, 0], ["Ta", "2a", 0, 0, 0.3791], ["Ta", "2b", 0, 0.5, 0.1313], ["Ta", "2b", 0, 0.5, 0.7494], ["Ta", "8e", 0.1896, 0.1899, 0.1855], ["Ta", "8e", 0.1907, 0.3101, 0.9348], ["V", "4c", 0.2411, 0, 0.8114], ["V", "4d", 0, 0.2512, 0.5666], ["V", "4d", 0, 0.3388, 0.3554], ["Ni", "4c", 0.1596, 0, 0.6059], ["Ni", "4c", 0.3447, 0, 0.0153], ["Ni", "4d", 0, 0.1548, 0.7622], ["C", "4c", 0.2493, 0, 0.3097], ["C", "4d", 0, 0.2493, 0.0605]], "relaxed_in": "r²SCAN", "starting_structure": "a calculated one from the Materials Project"}, "ground_state": {"method": "r²SCAN", "program": "our DFT code", "energy_above_hull_meV_per_atom": 0, "magnetic_order": "none"}, "run_times": {"this_property": ["Our DFT code, r²SCAN single point with Bader charges (28 atoms, 6×6×6 k-mesh): 2.6 min on 16 vCPUs (Intel Xeon)."]}}